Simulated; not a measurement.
{"material": "amorphous As₃₂Ge₃₂Se₃₆", "family": "selector and phase-change alloys", "design": {"base": "Se", "second": "Ge", "second_percent": 32, "third": "As", "third_percent": 32, "fourth": null, "fourth_percent": 0}, "nominal_atomic_percent": {"As": 32.0, "Ge": 32.0, "Se": 36.0}, "method": "A learned potential (a NEP) cooled 6 melts of about 100 atoms (starting temperature 1200 K) at 0.7 K/ps, under 0.3 GPa, and another, PET-MAD, annealed them. r²SCAN+rVV10 then relaxed each glass's atoms and volume at 0 K. The melts were cooled under a load, which was chosen to bring six trial glasses near their measured densities. So fast a quench leaves more disorder than a real glass has, and the composition may really crystallise or unmix. The cells were relaxed in r²SCAN+rVV10 at one k-point, without spin, first by VASP and then more tightly by our DFT code, which moved a cell's atoms by up to 0.63 Å. The density, the neighbours, the spectrum and HSE06's levels are our DFT code's, of the cells as it left them. The moduli, the formation energy and any dielectric constant are VASP's, of the cells as VASP had left them. A cell counts as relaxed if no force is over 0.15 eV/Å. A learned potential proposes how the ions follow a strain or a field, and directions in which it slides are pinned. That can leave one cell's modulus a fifth too high. The moduli are Voigt's averages, an upper bound. Neighbours are counted within 0.4 Å of the sum of their covalent radii but not across four-membered rings, and their means are over the atoms. The mean bond length averages each kind of bond's median. The formation energy is from the elements' crystals and molecules, whose runs had their own cutoff and k-meshes, with no correction. The electrons' responses are plain r²SCAN's. The spectrum is our DFT code's, of independent electrons on a 2×2×2 mesh, with the empty bands raised by HSE06's shift. Tauc's line is fitted where α is 100,000 to 400,000 per cm. The index is at 1550 nm, from that spectrum alone. The index leaves out the defects' absorption, below the Tauc gap or under 0.25 eV in r²SCAN. From that cut up to the foot of the range of Tauc's fit, or to 0.2 eV above the cut if that is higher, ε₂ is capped by a curve of Tauc's form, (1 − cut/E)², which is scaled to meet the spectrum there, so that ε₂ falls to zero with no step. That shape is a choice. The index's standard error holds the cut and the cap still. A nearly gapless cell's index can be a fifth from the others'. In plain r²SCAN the mean gap of the cells is 0.65 eV at Γ, but 0.53 eV on the spectrum's mesh, so a gap at Γ can overstate a cell's band gap.", "check_against_measurements": {"summary": "Against measurements on chalcogenide films and glasses, this method's mean error, and its root-mean-square error in a change, were: density 3% low and 4% (32 cases, and 1 with no value); Young's modulus 14% low and 20% (32 cases); index 7% high and 11% (18 cases); dielectric constant κ 4% high and 24% (8 cases, and 2 with no value); Tauc gap 22% low and 29% (27 cases). Over amorphous materials of all sorts, they were 1% high and 2% for 50 bond lengths, and 1% high and 13% for 53 coordination numbers. Between like materials the Tauc gap did no better than predicting no change. There were too few cases to judge dielectric constant κ. No formation energy or thermal conductivity was compared. The check didn't have the cap on the spectrum, or our DFT code's relaxation, spectra and levels, so the errors with those are untested.", "properties": {"density": {"bar": "met", "least_change_taken_as_resolved": "10%"}, "Young's modulus": {"bar": "missed, with an error in a change of 20%, against a bar of 13% and 44% for predicting no change", "least_change_taken_as_resolved": "22%"}, "refractive index": {"bar": "missed, with an error in a change of 11%, against a bar of 3.5% and 22% for predicting no change", "least_change_taken_as_resolved": "13%"}, "mean bond length": {"bar": "missed, with an error in a change of 2.7% among films, against a bar of 2% and 22% for predicting no change", "least_change_taken_as_resolved": "4%"}, "mean coordination number": {"bar": "missed, with an error in a change of 13% (15% among films), against a bar of 10% and 69% for predicting no change", "least_change_taken_as_resolved": "17%"}}, "failed": {"Tauc gap, between like materials": "an error in a change of 29%, against a bar of 9% and 24% for predicting no change"}}, "density_g_per_cm3": {"mean": 4.683, "standard_error": 0.048, "cells": 6}, "youngs_modulus_gpa": null, "refractive_index": {"mean": 3.344, "standard_error": 0.062, "cells": 6}, "static_dielectric_constant": {"mean": 17.383, "standard_error": 2.324, "cells": 3}, "tauc_gap_ev": {"mean": 0.974, "standard_error": 0.067, "cells": 6}, "mean_coordination": {"mean": 2.97, "standard_error": 0.009, "cells": 6}, "mean_bond_length_angstrom": {"mean": 2.446, "standard_error": 0.003, "cells": 6}, "formation_energy_ev_per_atom": {"mean": -0.046, "standard_error": 0.003, "cells": 6}, "reuss_lower_bound_on_youngs_modulus_gpa": null, "neighbours": {"As": {"As": {"number": 1.531, "median_distance_angstrom": 2.484}, "Ge": {"number": 1.177, "median_distance_angstrom": 2.484}, "Se": {"number": 0.365, "median_distance_angstrom": 2.414}}, "Ge": {"As": {"number": 1.177, "median_distance_angstrom": 2.484}, "Ge": {"number": 0.5, "median_distance_angstrom": 2.535}, "Se": {"number": 2.083, "median_distance_angstrom": 2.406}}, "Se": {"As": {"number": 0.324, "median_distance_angstrom": 2.414}, "Ge": {"number": 1.852, "median_distance_angstrom": 2.406}}}, "spectrum": {"note": "Near and below the gap it includes the defect states that so fast a quench leaves. There one cell's transition can dominate, and so coarse a mesh can exaggerate it. Points that those lowest transitions dominate are left out.", "photon_energy_ev": [1.0, 1.5, 2.0, 2.5, 3.0, 3.5, 4.0], "epsilon_2": [1.378, 3.157, 5.73, 7.912, 9.675, 10.866, 11.601]}, "each_cells_hse06_gap_between_levels_at_gamma_ev": [0.615, 1.167, 0.835, 0.746, 1.103, 1.184], "hse06_shift_of_the_spectrum_ev": 0.372, "each_cells_refractive_index": [3.536, 3.262, 3.504, 3.354, 3.193, 3.202], "notes_on_the_results": {"why_null": "Values of youngs_modulus_gpa and reuss_lower_bound_on_youngs_modulus_gpa that aren't known to be sound are left out.", "remarks": ["Cell 1 gave no response to a field. As VASP had left it, its gap in r²SCAN is under 0.25 eV, which is too narrow for a finite field.", "HSE06's highest filled and lowest empty levels at Γ may be a defect's.", "HSE06's shift is how much further apart it puts the six levels on each side of the gap, on average, than r²SCAN does.", "Tauc's line is fitted to the cells' mean r²SCAN spectrum of independent electrons, raised by HSE06's shift, where α is 100,000 to 400,000 cm⁻¹.", "The cells that have a spectrum have a mean density of 4.683 g/cm³.", "The index depends on the place and the shape of its cut. With a linear ramp from 0.2 eV below the cut to 0.2 eV above it, in place of the cap, it would be 3.438."]}, "run_times": ["melt and quench on a learned NEP in LAMMPS, and an anneal on PET-MAD-S 1.6, 6 runs (100 atoms): 907 to 1,303 s each on 4 vCPUs (AMD EPYC).", "r²SCAN+rVV10 relaxation in our DFT code, 6 runs (100 atoms): 60 to 188 s each on 8 vCPUs (AMD EPYC).", "r²SCAN optical spectrum and HSE06 levels in our DFT code, 6 runs (100 atoms): 100 to 127 s each on 16 vCPUs (AMD EPYC)."]}